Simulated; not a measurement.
{"formula": "Sr2CoO4", "space_group": "P2_1/c", "property": "magnetic ground state among collinear orders", "method": {"name": "r²SCAN+U (U = 2.3 eV on Co)", "program": "dft", "known_error": "On oxides and halides with a U in our tests, it told rightly whether a magnet has a net moment or is an antiferromagnet in 158 of 184, missed measured ordered moments by 0.3 μB on average, and gave an order to 10 of 11 that really have none. Its competing phases and elements may have used any of our builds. Put on one zero, their energies agreed within 0.13 meV per atom in nine of ten, but about one magnetic run in fifty ended in another state."}, "notes": ["The moments are spins alone, and a site's is that within a sphere whose radius is about 0.4 of its atom's shortest bond.", "A label such as O1 counts that element's sites, in the structure's order.", "In our tests on oxides, the gap in r²SCAN with a U missed measured ones by 0.5 eV on average, and was about as often too wide as too narrow."], "caution": "Some of these results are doubtful; see the notes after them.", "values": {"magnetic_order": "antiferromagnetic", "kind_of_order_is_decided_in_this_method": true, "net_moment_μB_per_formula_unit": 0.0, "site_moments_μB": {"Co": [2.94, -2.94], "O1": [0.35, -0.35], "O2": [0.35, -0.35], "O3": [0.42, -0.42], "O4": [0.35, -0.35]}, "list_of_orders": [{"order": "the ground state's order (spins opposed in all of the Co–Co pairs at 4.41 Å, none at 4.82 Å and half at 4.89 Å)", "energy_meV_per_magnetic_atom": -10.6}, {"order": "spins opposed in none of the Co–Co pairs at 4.41 Å, all at 4.82 Å and all at 4.89 Å", "energy_meV_per_magnetic_atom": -9.6}, {"order": "spins opposed in none of the Co–Co pairs at 4.41 Å, all at 4.82 Å and none at 4.89 Å", "energy_meV_per_magnetic_atom": -9.3}, {"order": "spins opposed in none of the Co–Co pairs at 4.41 Å, none at 4.82 Å and half at 4.89 Å", "energy_meV_per_magnetic_atom": -8.7}, {"order": "parallel spins", "energy_meV_per_magnetic_atom": 0}]}, "structure": {"cell": {"a": 5.854, "b": 7.226, "c": 11.05, "beta": 116.76}, "sites": [["Sr", "4e", 0.0202, 0.0016, 0.3041], ["Sr", "4e", 0.3008, 0.648, 0.5716], ["Co", "4e", 0.3475, 0.2187, 0.5828], ["O", "4e", 0.1378, 0.1635, 0.1371], ["O", "4e", 0.2667, 0.171, 0.9216], ["O", "4e", 0.271, 0.5185, 0.0626], ["O", "4e", 0.321, 0.7469, 0.305]], "relaxed_in": "r²SCAN+U (U = 2.3 eV on Co)", "starting_structure": "a guess, made by putting other elements into another crystal's structure, and relaxing or resizing it with learned potentials"}, "ground_state": {"method": "r²SCAN+U", "program": "dft", "energy_above_hull_meV_per_atom": 0}, "notes_on_the_results": {"notes": ["By their coarse meshes of k-points, the list's energies can be several meV off.", "Spins are opposed in all of the Co–Co pairs at 4.41 Å and in none at 4.82 Å.", "This is the lowest state found from 14 collinear starts. The list's distances and energies, per Co, are from rougher runs with fewer k-points, on the structure relaxed from parallel spins. With the full k-points, and relaxed only where that promised a gain, this state lies 10.6 meV per Co below parallel spins. Relaxing this order promised next to no gain, so its structure is the one to which the parallel start relaxed. The list leaves out further states, from −7.7 up."]}}